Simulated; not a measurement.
{"formula": "ZnSe", "space_group": "F-43m", "property": "the elastic constants, and the bulk, shear and Young's moduli", "method": {"name": "small strains, starting from the crystal as relaxed in optB88-vdW", "program": "VASP 6.6.1", "run_in": "optB88-vdW", "as_run": ["VASP strained the relaxed crystal, in optB88-vdW."], "in_general": "The cell is strained slightly along each independent direction, its atoms are relaxed, and the elastic constants are read from the stresses, in the ground state's own method and magnetic order. The moduli are Hill's means for a dense polycrystal at 0 K. They say how a perfect crystal gives at first, and nothing of when it yields or breaks. Our DFT code, VASP or ABINIT gives the forces and stresses, and our own scripts fit the constants to them. Outside our DFT code they also relax the atoms, and they correct VASP's stress for its cutoff."}, "notes": ["VASP strained the relaxed crystal, in optB88-vdW."], "structure": {"cell": {"a": 5.724}, "sites": [["Zn", "4a", 0, 0, 0], ["Se", "4c", 0.25, 0.25, 0.25]], "relaxed_in": "optB88-vdW", "starting_structure": "a measured one from the Crystallography Open Database"}, "values": {"bulk_modulus_in_GPa": 58, "shear_modulus_in_GPa": 27, "Young's_modulus_in_GPa": 69}, "notes_on_the_results": {"notes": ["Elastic constants in GPa (atoms relaxed under strains of about 1%): C₁₁ = 80.4, C₁₂ = 47.6, C₄₄ = 36.8.", "A polycrystal, by Hill's mean: bulk modulus 58.5 GPa, shear modulus 26.6 GPa, Young's modulus 69.3 GPa, Poisson's ratio 0.30."]}, "run_times": {"this_calculation": ["The learned potential PET-OMat, finite-difference Hessian to precondition DFT's relaxation, 2 runs (2 atoms): 8 s each on 4 vCPUs (AMD EPYC).", "VASP, optB88-vdW relaxation in a fixed cell for the elastic constants, 2 runs (2 atoms, 7×7×7 k-mesh, 2 steps): 21 to 22 s each on 16 vCPUs (AMD EPYC).", "Together these used 13 vCPU-minutes."]}}